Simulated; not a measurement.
{"formula": "LaMgSn2", "space_group": "P4/mmm", "property": "plasma frequency and Fermi velocity", "method": {"name": "r²SCAN", "program": "The DFT code and BoltzTraP2 26.3.1", "known_error": "In our tests on 28 metals, its plasma frequencies missed the measured ones by 13% in the median and were mostly too high, most of all in the magnets Fe and FeSn, at 1.7 and 2.6 times the measured."}, "notes": ["BoltzTraP2 interpolated the bands from 1155 irreducible k-points. The sums over the Fermi surface are at 300 K, without spin–orbit coupling. The plasma frequency is Drude's, unscreened. All electrons are taken to have one mean free path λ, which isn't calculated. Correlations that make electrons heavier are left out."], "caution": "The crystal's structure or ground state is in some doubt; see the notes after the results.", "structure": {"cell": {"a": 4.877, "c": 4.537}, "sites": [["La", "1a", 0, 0, 0], ["Mg", "1c", 0.5, 0.5, 0], ["Sn", "2e", 0, 0.5, 0.5]], "relaxed_in": "r²SCAN", "starting_structure": "a calculated one from the Alexandria database"}, "values": {"plasma_frequency_eV": 6.14, "rms_fermi_velocity_1e5_m_per_s": 8.63, "resistivity_times_mean_free_path_1e-16_ohm_m2": 12.2, "lowest_plasma_frequency_eV": 5.24, "highest_plasma_frequency_eV": 6.54, "resistivity_times_mean_free_path_along_best_axis_1e-16_ohm_m2": 11.0, "resistivity_times_mean_free_path_along_worst_axis_1e-16_ohm_m2": 15.3}, "ground_state": {"method": "r²SCAN", "program": "dft", "energy_above_hull_meV_per_atom": 63, "magnetic_order": "none"}, "notes_on_the_results": {"notes": ["The plasma frequency is 6.54 eV in the ab plane and 5.24 along c, with a root mean square of 6.14. On their own k-mesh, these sums have 0.52 states per eV and atom at the Fermi level.", "The resistivity times λ is 11.0 × 10⁻¹⁶ Ω m² in the ab plane and 15.3 along c, with a harmonic mean of 12.2.", "The remaining notes are on the crystal's structure and ground state.", "Another structure of this formula, one from OQMD in space group I-42m, lies 51 meV per atom below the crystal."]}, "run_times": {"this_property": ["r²SCAN single point with band energies, 6 runs (4 atoms, 384 k-points): from 10 s (bands at 75 k-points) to 21 s (bands at 320 k-points) on 4 vCPUs (Intel Xeon), summing to 1.7 min.", "r²SCAN single point with band energies (4 atoms, 384 k-points, bands at 1,155 k-points): 14 s on 16 vCPUs (Intel Xeon).", "BoltzTraP2, band interpolation and Boltzmann transport, 4 runs (4 atoms, 4 bands): from 9 s (448 irreducible k-points) to 14 s (1,155 irreducible k-points) on 4 vCPUs (AMD EPYC), summing to 50 s.", "Together these used 14 vCPU-minutes."]}}